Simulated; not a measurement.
{"formula": "C5H6AgN3O2", "space_group": "Fdd2", "property": "Bader charges", "method": {"name": "r²SCAN+rVV10, with Bader's analysis of the density", "program": "our DFT code", "known_error": "In our tests on over 100 crystals, our DFT code's and VASP's mean charges of an element differed by 0.01 e in the median, and by about 0.3 e at most, in perchlorates, where our DFT code's match a calculation with all the electrons."}, "notes": ["Sites are numbered by element in the order of the structure's list, and are given only where an element's atoms differ by 0.05 e or more.", "A Bader charge is not an oxidation state: in a salt it's usually smaller, and in an alloy it also counts how the atoms share the space.", "Our own script averages the atoms' charges, and gives any maximum of the density on a bond between two like atoms of a non-metal or metalloid to those atoms.", "The remaining notes are on the crystal's structure and ground state.", "r²SCAN+rVV10 puts Cu's and Ag's filled d levels too high, so such a compound's gap is typically 0.6 to 1.1 eV too narrow, and can close."], "values": {"mean_charges_e": {"Ag": 0.68, "C": 0.73, "O": -0.89, "N": -0.98, "H": 0.06}, "charges_of_unlike_sites_e": {"C1": 0.31, "C2": 1.5, "C3": 0.59, "C4": 0.32, "C5": 0.95, "O1": -1.23, "O2": -0.55, "N1": -0.34, "N2": -1.34, "N3": -1.28, "H1": 0.08, "H2": 0.05, "H3": 0.07, "H4": 0.05, "H5": 0.03, "H6": 0.1}, "mean_basin_volumes_Å3": {"Ag": 23.5, "C": 7.7, "O": 15.6, "N": 13.4, "H": 5.7}}, "structure": {"cell": {"a": 28.34, "b": 29.376, "c": 3.558}, "sites": [["Ag", "16b", 0.0045, 0.1263, -0.0015], ["C", "16b", 0.0633, 0.2353, 0.1324], ["C", "16b", 0.0665, 0.3131, 0.9343], ["C", "16b", 0.0926, 0.3548, 0.8315], ["C", "16b", 0.1122, 0.0149, 0.6066], ["C", "16b", 0.1113, 0.1132, 0.7018], ["O", "16b", 0.0227, 0.3151, 0.9764], ["O", "16b", 0.0875, 0.4251, 0.5844], ["N", "16b", 0.0679, 0.388, 0.6582], ["N", "16b", 0.0736, 0.1197, 0.8148], ["N", "16b", 0.0901, 0.274, 0.9911], ["H", "16b", 0.0375, 0.2468, 0.3375], ["H", "16b", 0.0441, 0.2183, 0.9051], ["H", "16b", 0.0877, 0.211, 0.2582], ["H", "16b", 0.0865, 0.0151, 0.8348], ["H", "16b", 0.1021, 0.0398, 0.3959], ["H", "16b", 0.1116, 0.4811, -0.0203]], "relaxed_in": "r²SCAN+rVV10", "starting_structure": "a measured one from the Crystallography Open Database"}, "ground_state": {"method": "r²SCAN+rVV10", "program": "our DFT code", "energy_above_hull_meV_per_atom": 398, "magnetic_order": "none"}, "notes_on_the_results": {"notes": ["The basins leave out 9% of the cell, where the density is under 0.001 electrons per bohr³.", "The remaining notes are on the crystal's structure and ground state.", "Its volume ends 5% smaller than in the measured structure from which it began. The calculation leaves out thermal and zero-point expansion."]}, "run_times": {"this_property": ["Our DFT code, r²SCAN+rVV10 single point with Bader charges (68 atoms, 96 k-points): 74 s on 16 vCPUs (AMD EPYC)."]}}